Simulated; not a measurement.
{"formula": "Ge2Se3S", "space_group": "Cm", "property": "relaxed structure and formation energy", "method": {"name": "r²SCAN+rVV10", "program": "dft", "known_error": "On crystals of molecules or chains in our tests, it missed measured formation enthalpies by 0.07 eV per atom and volumes by 3% on average. Its competing phases and elements may have used one too. Put on one zero, their energies agreed within 0.13 meV per atom in nine of ten, but about one magnetic run in fifty ended in another state."}, "notes": ["A learned potential took the relaxation's first steps, and DFT finished it. No distortion of lower symmetry was looked for, except any that an order of spins or orbitals brings, so the crystal may be unstable against one.", "The hull is built from a list of measured and predicted phases of these elements, in the same method. Most of those were relaxed by a learned potential and then loosely by DFT, which in a few left the potential's cell as it was.", "A label such as Se1 counts that element's sites, in the structure's order.", "The formation energy is relative to diamond Ge, trigonal Se and orthorhombic S₈.", "Our list of phases has no other structure of this formula, so none was compared.", "The gap in r²SCAN+rVV10 is typically 20 to 30% too narrow, by our tests."], "caution": "Some of these results are doubtful; see the notes after them.", "values": {"formation_energy_eV_per_atom": -0.283, "energy_above_hull_meV_per_atom": 43, "cohesive_energy_eV_per_atom": 3.5, "band_gap_eV": 1.37, "gap_is_direct": false, "least_direct_gap_eV": 1.48, "density_g_per_cm3": 4.05, "volume_Å3_per_atom": 28.34, "magnetic_order": "none", "dimensions_of_bonding": 1, "is_polar": true, "nearest_neighbours_Å": {"Ge–S": 2.24, "Ge–Se": 2.36}, "neighbours": {"Ge": "1 S at 2.24 Å and 3 Se (1 at 2.36 and 2 at 2.37 Å) [GeSSe₃ tetrahedron, angles 99 to 120°]", "Se1": "2 Ge at 2.36 Å (79° apart)", "Se2": "2 Ge at 2.37 Å (80° apart)", "Se3": "2 Ge at 2.37 Å (80° apart)", "S": "2 Ge at 2.24 Å (84° apart)"}, "shortest_distances_of_other_pairs_Å": {"Ge–Ge": 3.0}, "lowest_mixture_of_other_formulas": [{"formula": "GeSe2", "space_group": "I-42d", "share_of_atoms": 0.75, "formation_energy_eV_per_atom": -0.301, "structure_is_from": "the Materials Project"}, {"formula": "GeS2", "space_group": "I-42d", "share_of_atoms": 0.25, "formation_energy_eV_per_atom": -0.399, "structure_is_from": "the Materials Project"}], "energy_above_that_mixture_meV_per_atom": 43}, "structure": {"cell": {"a": 10.997, "b": 6.062, "c": 6.196, "beta": 124.58}, "sites": [["Ge", "4b", 0, 0.2476, 0], ["Se", "2a", 0.1346, 0, 0.355], ["Se", "2a", 0.3659, 0, 0.081], ["Se", "2a", 0.6286, 0, 0.9065], ["S", "2a", 0.8751, 0, 0.6771]], "relaxed_in": "r²SCAN+rVV10", "before_relaxation": {"source": "a calculated one from the Open Quantum Materials Database", "space_group": "Cm", "cell": {"a": 12.313, "b": 6.144, "c": 6.202, "beta": 119.96}, "sites": [["Ge", "4b", 0, 0.2476, 0], ["Se", "2a", 0.1208, 0, 0.3335], ["Se", "2a", 0.3766, 0, 0.0816], ["Se", "2a", 0.616, 0, 0.8986], ["S", "2a", 0.8905, 0, 0.6989]]}}, "notes_on_the_results": {"notes": ["In a separate calculation of its elastic constants at 0 K, a strain lowered the structure's energy, so it came out mechanically unstable. These values are for it undistorted.", "The strongest bonds, judged by their lengths, form chains, and the shortest contact between those is Se–Se at 3.70 Å.", "No moments survive from a start with parallel spins.", "The band gap is indirect, from a point near k = (0.69, 0, −0.65) to the zone-boundary point k = (1, 0, 0). The least direct gap lies at the zone-boundary point k = (1, 0, 0). Here k is in the reciprocal axes of the conventional cell."]}, "run_times": {"relaxation_and_ground_state": ["The learned potential PET-MAD, first guess at the structure, which DFT may not use (6 atoms): 15 s on 4 vCPUs (AMD EPYC).", "r²SCAN+rVV10 single point (6 atoms, 48 k-points, spin-polarised): 16 s on 4 vCPUs (AMD EPYC).", "r²SCAN+rVV10 relaxation, 2 runs (6 atoms, 48 k-points): 14 s (5 steps) and 21 s (9 steps) on 4 vCPUs (AMD EPYC).", "r²SCAN+rVV10 relaxation (6 atoms, 6×6×6 k-mesh, 6 steps): 16 s on 16 vCPUs (AMD EPYC).", "r²SCAN+rVV10 single point with band energies, 2 runs (6 atoms, 60 k-points): 9 s (bands at 15 k-points) and 20 s (bands at 117 k-points) on 4 vCPUs (AMD EPYC).", "Together these used 11 vCPU-minutes."]}}